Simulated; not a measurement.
{"formula": "C6H14N2", "space_group": "P2_1/c", "property": "orbital make-up of the electronic states", "method": {"name": "r²SCAN+rVV10, with Löwdin's projections of the states", "program": "our DFT code", "known_error": "In our tests on 61 crystals, our DFT code and VASP agreed within 0.05 eV on a centre and 1 point on a share nine times in ten, but another choice of orbitals often changes a share by 10 to 60% of itself, and typically moves a centre by 0.1 eV, or by 0.3 for an early metal's d and 0.7 for a metal's p."}, "notes": ["Our DFT code projects the states on free atoms' orbitals, made orthogonal by Löwdin's method, and our own script averages over energy, so counts and shares are approximate.", "A shell's centre is the mean energy of the middle 80% of its filled states, over all its element's atoms, and its marks are the means around their 10% and 90% points. Its count includes its share of the bonds, so a formally empty shell has one too.", "Energies are from the valence-band top, and states are counted down to −12 eV. A shell may have gaps between its marks, so its centre is a mean and needn't be a level. Weight in a distant band can pull a mark far out, and the centre too.", "The shares of the highest filled and the lowest empty state are means over any states that are degenerate with them. Those within 0.3 eV can differ, since a flatter band nearby can outweigh that state.", "The remaining notes are on the crystal's structure and ground state.", "In a crystal of molecules, the gap in r²SCAN+rVV10 was typically 35 to 45% narrower than by G₀W₀ in our tests."], "caution": "Some of these results are doubtful; see the notes after them.", "values": {"filled_shells": {"C 2p": {"electrons_per_atom": 3.0, "centre_eV": -5.53, "lower_mark_eV": -8.9, "upper_mark_eV": -3.4}, "H 1s": {"electrons_per_atom": 0.7, "centre_eV": -5.48, "lower_mark_eV": -10.1, "upper_mark_eV": -2.2}, "N 2p": {"electrons_per_atom": 3.4, "centre_eV": -3.95, "lower_mark_eV": -9.1, "upper_mark_eV": -0.2}}, "shares_within_0.3_eV_of_the_valence_band_top_percent": {"N 2p": 64, "H 1s": 21, "C 2p": 8, "the rest": 8}, "shares_within_0.3_eV_of_the_conduction_band_bottom_percent": {"H 1s": 41, "C 2p": 17, "N 2p": 3, "the rest": 39}, "shares_of_the_highest_filled_state_percent": {"N 2p": 63, "H 1s": 23, "C 2p": 8, "the rest": 7}, "shares_of_the_lowest_empty_state_percent": {"H 1s": 41, "C 2p": 16, "N 2p": 3, "the rest": 40}}, "structure": {"cell": {"a": 5.717, "b": 10.753, "c": 5.405, "beta": 98.48}, "sites": [["C", "4e", 0.0583, 0.1143, 0.3981], ["C", "4e", 0.2129, 0.0543, 0.6171], ["C", "4e", 0.3314, 0.6372, 0.3233], ["H", "4e", 0.0743, 0.2156, 0.4112], ["H", "4e", 0.1201, 0.0852, 0.2221], ["H", "4e", 0.1619, 0.0907, 0.7933], ["H", "4e", 0.2808, 0.603, 0.5011], ["H", "4e", 0.3086, 0.7381, 0.3186], ["H", "4e", 0.3985, 0.0788, 0.6146], ["H", "4e", 0.5178, 0.615, 0.3235], ["N", "4e", 0.1891, 0.5806, 0.1077]], "relaxed_in": "r²SCAN+rVV10", "starting_structure": "a measured one from the Crystallography Open Database"}, "ground_state": {"method": "r²SCAN+rVV10", "program": "our DFT code", "energy_above_hull_meV_per_atom": 122, "magnetic_order": "none"}, "notes_on_the_results": {"notes": ["What a shell has below the lowest energy that is counted, as in the 2s bands of N, O and F, is left out, so its count can be short. That limit may run through a band here, so the marks and centres of H 1s may depend on it.", "The rest of the states lies in shells that aren't named, such as most elements' outer s, or in no orbital, as between the atoms. At the lowest empty state it is so large that the named shells are a poor description.", "The remaining notes are on the crystal's structure and ground state.", "Its volume ends 9% smaller and its cell's c ends 6% shorter than in the measured structure from which it began. The calculation leaves out thermal and zero-point expansion.", "Learned potentials relaxed some other structures of this formula and put them higher, and DFT didn't calculate them, so one may still be lower."]}, "run_times": {"this_property": ["Our DFT code, r²SCAN+rVV10 single point with density of states (44 atoms, 75 k-points, 660-point k-mesh for the density of states): 40 s on 16 vCPUs (AMD EPYC)."]}}